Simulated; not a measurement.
{"formula": "Ba2DyBiO6", "space_group": "Fm-3m", "property": "lattice thermal conductivity", "of": {"temperature_K": 300}, "method": {"name": "harmonic phonons by finite displacements in r²SCAN", "program": "Our DFT code for the forces and phonopy 4.13 for the interpolation, with our own scripts for the force constants and sums", "known_error": "In our tests of r²SCAN, 11 of 136 crystals with a measured structure had an imaginary mode, and in 7 crystals whose lowest mode was at 20i to 73i cm⁻¹, VASP's lay within 9 cm⁻¹ of it."}, "notes": ["The vibrations are calculated without spin–orbit coupling, which can shift them with such heavy atoms.", "Our tests of these vibrations against measurement had no crystal with a partly filled 4f shell in the core.", "The remaining notes are on the crystal's structure and ground state.", "A real form can lie above another if it is made at high pressure or temperature. DFT can also misrank two forms, as r²SCAN puts rutile above anatase, and hcp Co above bcc.", "Dy is calculated as trivalent, with its 4f electrons held in the core, so their moment and levels are left out. Its PAW file is pslibrary's, regenerated with an added f projector that was set by agreement with VASP.", "The gap in r²SCAN is usually too narrow, but the 4f levels that are left out, above all Pr's and Tb's, can really lie inside a wide gap, and make the real one narrower still.", "The ground state's values with spin–orbit coupling are our DFT code's without it, plus the changes that VASP finds in r²SCAN, since our DFT code can't add it with our PAW files that hold 4f electrons in the core."], "caution": "Some of these results are doubtful; see the notes after them.", "values": {"conductivity_W_per_m_K": null}, "structure": {"cell": {"a": 8.605}, "sites": [["Ba", "8c", 0.25, 0.25, 0.25], ["Dy", "4a", 0, 0, 0], ["Bi", "4b", 0.5, 0.5, 0.5], ["O", "24e", 0.2571, 0, 0]], "relaxed_in": "r²SCAN", "starting_structure": "a measured one from the Crystallography Open Database"}, "ground_state": {"method": "r²SCAN", "program": "our DFT code", "energy_above_hull_meV_per_atom": 6, "magnetic_order_without_4f_moments": "none"}, "notes_on_the_results": {"notes": ["No conductivity was calculated, since the Boltzmann equation needs every phonon to be real.", "There are imaginary modes at 3 of the 6 wavevectors that were calculated. The lowest calculated mode is 103i cm⁻¹ at Γ. It has 100% of its kinetic energy on O. O moves furthest. So the crystal would distort at 0 K, unless zero-point motion prevents it. Heat can make such a structure stable, which harmonic phonons can't show.", "The remaining notes are on the crystal's structure and ground state.", "The crystal lies 6 meV per atom above another structure of this formula, one built by analogy with a form of Ba₂TbBiO₆, in space group C2/m."]}, "run_times": {"this_property": ["Our DFT code, r²SCAN single point, 5 runs (10 atoms, 128 k-points): 8 to 21 s each on 4 vCPUs (AMD EPYC), summing to 87 s.", "Our DFT code, r²SCAN single point, 20 runs: from 9 s (20 atoms, 64 k-points) to 47 s (40 atoms, 32 k-points) on 16 vCPUs, summing to 7.2 min.", "Our DFT code, r²SCAN DFPT permittivity and Born charges with their ground state (10 atoms, 5×5×5 k-mesh, 6×6×6 k-mesh for the field's response in a reduced basis, 10×10×10 k-mesh for the sum of the electric susceptibility): 2.1 min on 4 vCPUs (AMD EPYC).", "phonopy, phonon spectrum and thermal properties from given force constants (10 atoms): 3 s on 4 vCPUs (AMD EPYC).", "phonopy, phonon density of states from given force constants (10 atoms): 3 s on 4 vCPUs (AMD EPYC).", "Together these used 2.2 vCPU-hours."]}}